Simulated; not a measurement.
{"formula": "Ag2ZnSnS4", "space_group": "I-42m", "property": "self-trapping of a carrier as a small polaron", "of": {"carrier": "hole"}, "method": {"name": "r²SCAN supercell at one k-point, searched from several distortions in PBEsol, with the carrier's self-interaction avoided by taking its energy from an orbital of the distorted, neutral cell and its forces from a run with a twentieth of it", "program": "VASP 6.6.1, with our DFT code for the permittivities", "known_error": "In 34 cases in oxides and halides, of which only three were free holes, it agreed with measurement on whether a carrier traps itself."}, "notes": ["A starting distortion around a single atom was calculated for S and Ag, and for no other element.", "The values leave out spin–orbit coupling.", "The remaining notes are on the crystal's structure and ground state.", "A real form can lie above another if it is made at high pressure or temperature. DFT can also misrank two forms, as r²SCAN puts rutile above anatase, and hcp Co above bcc.", "r²SCAN puts Cu's and Ag's filled d levels too high, so such a compound's gap is typically 0.6 to 1.1 eV too narrow, and can close."], "caution": "The crystal's structure or ground state is in some doubt; see the notes after the results.", "values": {"trapping_energy_eV": 0.0}, "structure": {"cell": {"a": 5.482, "c": 12.202}, "sites": [["Ag", "4d", 0, 0.5, 0.25], ["Zn", "2a", 0, 0, 0], ["Sn", "2b", 0, 0, 0.5], ["S", "8i", 0.2442, 0.2442, 0.1145]], "relaxed_in": "r²SCAN", "starting_structure": "a calculated one from the Materials Project"}, "ground_state": {"method": "r²SCAN", "program": "our DFT code", "energy_above_hull_meV_per_atom": 20, "magnetic_order": "none"}, "notes_on_the_results": {"notes": ["The supercell has 48 atoms, and its images lie 10.6 Å apart. In that cell, at one mean-value k-point, away from Γ, VASP relaxed four starting distortions with PBEsol, in which none bound the hole, and then the likeliest of them with r²SCAN. In r²SCAN, at that k-point, the undistorted cell's highest filled orbital is 56% on S and 40% on Ag, counting only what lies within spheres about the atoms.", "No self-trapped hole was found. From the likeliest starting structure it spread too far to count as localised in both functionals, even when the forces that it exerts on the atoms were artificially increased. So the trapping energy is given as 0. A large polaron, wider than the cell, isn't ruled out.", "The remaining notes are on the crystal's structure and ground state.", "The crystal lies 20 meV per atom above another structure of this formula, one from Alexandria in space group I-4."]}, "run_times": {"this_property": ["Our DFT code, r²SCAN DFPT Γ-point phonons, permittivity and Born charges with their ground state (8 atoms, 200 k-points, 600-point k-mesh for the density and further k-points of its own for the field's response): 5.3 min on 4 vCPUs (Intel Xeon 6975P-C)."]}}